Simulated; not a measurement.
{"formula": "Cs3HICl", "space_group": "P2_1/m", "property": "Bader charges", "method": {"name": "r²SCAN+rVV10, with Bader's analysis of the density", "program": "our DFT code", "known_error": "In our tests on over 100 crystals, our DFT code's and VASP's mean charges of an element differed by 0.01 e in the median, and by about 0.3 e at most, in perchlorates, where our DFT code's match a calculation with all the electrons."}, "notes": ["A Bader charge is not an oxidation state: in a salt it's usually smaller, and in an alloy it also counts how the atoms share the space.", "Our own script averages the atoms' charges, and gives any maximum of the density on a bond between two like atoms of a non-metal or metalloid to those atoms.", "The values leave out spin–orbit coupling.", "The remaining notes are on the crystal's structure and ground state.", "The gap in r²SCAN+rVV10 is typically 20 to 30% too narrow, by our tests."], "caution": "The crystal's structure or ground state is in some doubt; see the notes after the results.", "values": {"mean_charges_e": {"Cs": 0.81, "H": -0.74, "I": -0.81, "Cl": -0.86}, "mean_basin_volumes_Å3": {"Cs": 39.9, "H": 17.8, "I": 63.5, "Cl": 38.4}}, "structure": {"cell": {"a": 8.434, "b": 5.433, "c": 10.903, "beta": 102.95}, "sites": [["Cs", "2e", 0.0465, 0.25, 0.1849], ["Cs", "2e", 0.5129, 0.25, 0.1429], ["Cs", "2e", 0.6954, 0.25, 0.5551], ["H", "2e", 0.377, 0.25, 0.3594], ["I", "2e", 0.1937, 0.25, 0.6867], ["Cl", "2e", 0.7504, 0.25, 0.9103]], "relaxed_in": "r²SCAN+rVV10", "starting_structure": "a calculated one from the Alexandria database"}, "ground_state": {"method": "r²SCAN+rVV10", "program": "our DFT code", "energy_above_hull_meV_per_atom": 43, "magnetic_order": "none"}, "notes_on_the_results": {"notes": ["The remaining notes are on the crystal's structure and ground state.", "The crystal's relaxation moved far from the starting structure."]}, "run_times": {"this_property": ["Our DFT code, r²SCAN+rVV10 single point with Bader charges (12 atoms, 80 k-points): 15 s on 16 vCPUs (Intel Xeon)."]}}